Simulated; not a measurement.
{"formula": "InSb", "space_group": "P6_3mc", "property": "surface energy and band edges", "of": {"face": "(1 1 -2 0)", "termination": "InSb, with InSb at 2.30 Å beneath it as cut"}, "method": {"name": "r²SCAN+rVV10 on a slab, with HSE06 for the band edges that are marked so", "program": "dft", "known_error": "In our tests on ten faces, ionisation energies were on average 0.4 eV off in HSE06 and 0.8 in r²SCAN, and up to 1.1 and 1.7 too low (MgO), and seven faces' affinities 0.3 and 0.4 eV off on average, and up to 0.9 and 1.2; the surface energy is untested."}, "notes": ["The cut breaks 6.6 In–Sb (2.82 Å) bonds per nm², for the two new faces together.", "The slab is bare and stoichiometric. A learned potential (PET-OMat) chose its cut and starting positions, from which r²SCAN+rVV10 relaxed it, with its middle held. A reconstruction may have been missed.", "The remaining notes are on the crystal's structure and ground state.", "A real form can lie above another if it is made at high pressure or temperature. DFT can also misrank two forms, as r²SCAN puts rutile above anatase, and hcp Co above bcc.", "With spin–orbit coupling a gap in r²SCAN+rVV10 is usually too narrow, so it needn't be nearer the real one than the gap without."], "caution": "Some of these results are doubtful; see the notes after them.", "structure": {"cell": {"a": 4.597, "c": 7.575}, "sites": [["In", "2b", "1/3", "2/3", 0], ["Sb", "2b", "1/3", "2/3", 0.3737]], "relaxed_in": "r²SCAN+rVV10", "starting_structure": "a calculated one from the Materials Project", "slab": {"atoms": 40, "thickness_A": 23.0, "surface_cell": {"a": 7.57, "b": 7.96, "gamma": 90.0}}}, "values": {"surface_energy_J_per_m2": 0.49, "ionisation_energy_eV": 4.59, "electron_affinity_eV": 4.46, "ionisation_energy_hse06_eV": 4.7, "electron_affinity_hse06_eV": 4.33, "gap_at_face_eV": 0.13, "tensile_surface_stress_averaged_over_directions_N_per_m": 0.4, "outer_atoms_move_out_from_slab_middle_A": {"In": -0.57, "Sb": 0.26}}, "measured": ["Measured on InSb (F-43m): electron affinity 4.59 eV.", "Measured on InSb (cubic, F-43m): electron affinity 4.59 eV.", "Measured on InSb (zincblende, F-43m): electron affinity 4.59 eV (298 K).", "Measured on InSb (F-43m): ionisation energy 4.77 eV (photothreshold).", "Measured on InSb (F-43m): ionisation energy 4.8 eV (photoemission threshold)."], "ground_state": {"method": "r²SCAN+rVV10", "program": "dft", "energy_above_hull_meV_per_atom": 9, "magnetic_order": "none"}, "notes_on_the_results": {"notes": ["The values leave out spin–orbit coupling, which takes the crystal's gap from 0.13 to 0.00 eV, and can move both band edges. If it inverts the bands, the real face may have states that cross the gap.", "The remaining notes are on the crystal's structure and ground state.", "The crystal lies 9 meV per atom above another structure of this formula, a measured one (COD 9008853) in space group F-43m.", "In r²SCAN+rVV10, a gap as narrow as this crystal's is often half the real one, or less."]}, "run_times": {"this_property": ["The learned potential PET-OMat, first guess at the structure, which DFT may not use (4 atoms): 11 s on 4 vCPUs (AMD EPYC).", "The learned potential PET-OMat, screening and relaxations of candidate slabs, 4 runs (at most 128 atoms): from 29 s (1 face) to 3.3 min (12 faces) on 16 vCPUs (AMD EPYC), summing to 5.0 min.", "r²SCAN+rVV10 relaxation in a fixed cell, 6 runs (cell with vacuum): from 15 s (16 atoms, 15 k-points, 4 steps) to 2.8 min (44 atoms, 6 k-points, 5 steps) on 16 vCPUs, summing to 5.4 min.", "r²SCAN+rVV10 single point, 7 runs: from 10 s (4 atoms, 252 k-points) to 29 s (28 atoms, 9 k-points, cell with vacuum) on 4 vCPUs (AMD EPYC), summing to 2.1 min.", "r²SCAN+rVV10 single point, 11 runs: from 13 s (8 atoms, 756 k-points) to 80 s (24 atoms, 84 k-points, cell with vacuum) on 16 vCPUs (AMD EPYC), summing to 7.5 min.", "r²SCAN+rVV10 single point with band energies, 3 runs (cell with vacuum): from 57 s (24 atoms, 28 k-points, bands at 22 k-points) to 88 s (40 atoms, 16 k-points, bands at 16 k-points) on 16 vCPUs (AMD EPYC), summing to 3.9 min.", "r²SCAN+rVV10 single point with band energies, 2 runs (4 atoms, bands at 1 k-point): 5 s (144 k-points) and 6 s (196 k-points) on 4 vCPUs (AMD EPYC).", "HSE06 single point (4 atoms, 144 k-points): 10 s on 16 vCPUs (AMD EPYC).", "HSE06 single point with band energies, 2 runs (4 atoms, 144 k-points, bands at 3 k-points): 22 to 23 s each on 16 vCPUs (AMD EPYC).", "HSE06 single point, 3 runs (cell with vacuum): from 3.9 min (16 atoms, 12 k-points) to 22 min (28 atoms, 6 k-points) on 16 vCPUs, summing to 40 min.", "Together these used 17 vCPU-hours.", "These runs were for 5 cuts of its faces together."]}}